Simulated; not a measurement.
{"formula": "AgMgVO4", "space_group": "I-4", "property": "Raman spectrum", "method": {"name": "harmonic modes at Γ, from force constants, Born charges and Raman tensors by perturbation theory in r²SCAN, with Placzek's formula for a powder's areas at 532 nm and 300 K, off resonance", "program": "The DFT code, with our own scripts for the modes, their symmetries and their areas", "known_error": "In our tests on 40 insulators, half of 110 measured Raman lines were met within 1.4%, and nine in ten within 7%; the line of largest area was the one that is measured strongest in 8 of 10 crystals (whose spectra we took from memory), and no efficiency was set against a measured one."}, "notes": ["Strongest means of largest area. Widths aren't calculated, and a narrow line may stand taller.", "Only a few kinds of bond are examined in naming a mode's motion, so it may also stretch others.", "Stability away from Γ wasn't calculated.", "The remaining notes are on the crystal's structure and ground state.", "r²SCAN puts Cu's and Ag's filled d levels too high, so such a compound's gap is typically 0.8 to 1.5 eV too narrow, and can close."], "caution": "Some of these results are doubtful; see the notes after them.", "structure": {"cell": {"a": 5.138, "c": 8.189}, "sites": [["Ag", "2a", 0, 0, 0], ["Mg", "2b", 0, 0, 0.5], ["V", "2c", 0, 0.5, 0.25], ["O", "8g", 0.157, 0.2772, 0.3706]], "relaxed_in": "r²SCAN", "starting_structure": "a calculated one from the Alexandria database"}, "values": {"lines_allowed_by_symmetry": 13, "strongest_line_cm-1": 859, "strongest_line_percent_of_area": 31, "strongest_line_efficiency_1e-9_per_cm_per_sr": 510, "total_efficiency_1e-9_per_cm_per_sr": 1600, "lines": [{"frequency_cm-1": 70, "symmetry": "B", "area_percent_of_strongest": 45, "kinetic_energy_and_motion": "Ag 56%, O 20%"}, {"frequency_cm-1": 90, "symmetry": "E", "area_percent_of_strongest": 39, "kinetic_energy_and_motion": "Ag 44%, O 36%, V 17%"}, {"frequency_cm-1": 180, "symmetry": "E", "area_percent_of_strongest": 22, "kinetic_energy_and_motion": "O 72%; turns VO₄ groups"}, {"frequency_cm-1": 298, "symmetry": "B", "area_percent_of_strongest": 7, "kinetic_energy_and_motion": "Mg 49%, O 48%"}, {"frequency_cm-1": 314, "symmetry": "A", "area_percent_of_strongest": 25, "kinetic_energy_and_motion": "O 100%; bends VO₄ groups"}, {"frequency_cm-1": 324, "symmetry": "E", "area_percent_of_strongest": 6, "kinetic_energy_and_motion": "O 43%, Mg 36%, V 20%"}, {"frequency_cm-1": 339, "symmetry": "B", "area_percent_of_strongest": 2, "kinetic_energy_and_motion": "O 77%, V 23%; bends VO₄ groups"}, {"frequency_cm-1": 368, "symmetry": "A", "area_percent_of_strongest": 56, "kinetic_energy_and_motion": "O 100%; turns VO₄ groups"}, {"frequency_cm-1": 489, "symmetry": "B", "area_percent_of_strongest": 8, "kinetic_energy_and_motion": "O 62%, Mg 31%; bends VO₄ groups"}, {"frequency_cm-1": 500, "symmetry": "E", "area_percent_of_strongest": 6, "kinetic_energy_and_motion": "O 54%, Mg 38%; stretches Mg–O"}, {"frequency_cm-1": 793, "symmetry": "B", "area_percent_of_strongest": "<1", "kinetic_energy_and_motion": "O 68%, V 32%; stretches V–O antisymmetrically"}, {"frequency_cm-1": 809, "symmetry": "E", "area_percent_of_strongest": 3, "kinetic_energy_and_motion": "O 69%, V 31%; stretches V–O antisymmetrically"}, {"frequency_cm-1": 859, "symmetry": "A", "area_percent_of_strongest": 100, "kinetic_energy_and_motion": "O 100%; stretches V–O symmetrically"}], "optical_modes_by_where_symmetry_allows_them": {"Raman": "3A", "Raman and infrared": "5B + 5E"}, "mean_electronic_permittivity": 3.42}, "ground_state": {"method": "r²SCAN", "program": "dft", "energy_above_hull_meV_per_atom": 62, "magnetic_order": "none"}, "notes_on_the_results": {"notes": ["In the vibration at 859 cm⁻¹, with the largest move of an atom taken as 0.1 Å, the first-order changes of length include +0.10 Å for V–O (1.71 Å long), −0.07 Å for Mg–O (1.95 Å long) and −0.02 Å for Ag–O (2.35 Å long).", "With a least direct gap of only 2.88 eV in r²SCAN, the Raman strengths are rough, and in our test a gap of 1.2 eV gave ZnO the wrong strongest line. They grow fast as a gap narrows, so any error in the gap shows in them, and a laser of 2.33 eV that is near the real gap, or above it, gives other strengths, by resonance.", "Polar modes are given at their transverse frequencies, with only the Raman area that is scattered within about 15 cm⁻¹ of those. Their longitudinal and oblique waves scatter at other frequencies, up to 914 cm⁻¹, and are left out of the lines, the total and the shares.", "The remaining notes are on the crystal's structure and ground state.", "Another structure of this formula, one from the Materials Project in space group Pnma, lies 51 meV per atom below the crystal."]}, "run_times": {"this_property": ["r²SCAN DFPT Γ-point phonons, permittivity and Born charges with their ground state (7 atoms, 128 k-points, further k-points of its own for the field's response): 9 s on 16 vCPUs (AMD EPYC).", "r²SCAN DFPT Raman tensors and χ⁽²⁾ with their ground state (7 atoms, 5×5×5 k-mesh, further k-points of its own for the field's response): 22 s on 16 vCPUs (Intel Xeon).", "Together these used 8.3 vCPU-minutes."]}}